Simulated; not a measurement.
{"material": "amorphous Si₂N₂O", "defect": "S in place of O", "method": "These results are calculated by density functional theory, in the hybrid HSE06 unless a key names another functional. The film is modelled by 6 periodic cells, with no surface, which were chosen from 32 for a low energy, a wide gap and few dangling bonds. First the learned potential PET-MAD-S 1.6 quenched 1 from the melt at about 60 K/ps, with springs to keep hot anions from pairing; learned NEP potentials quenched 5 from the melt at about 4 K/ps and a chosen density, with springs against gas molecules, and the learned PET-MAD-S 1.6 annealed those. r²SCAN then aged each by keeping whichever of over 100 local disturbances lowered it, and r²SCAN+rVV10 relaxed it to zero stress. Plain r²SCAN then relaxed its atoms once more. Each site is a random O atom of a cell. The film only relaxes about the defect, and isn't melted or annealed with it, so an impurity that was there during growth may be bonded otherwise. Our plane-wave PAW DFT code relaxed each charge at fixed volume and spin, first in r²SCAN (500 eV) from distorted starts and from the neighbouring charges' structures, and then in HSE06 (450 eV) from the best of those, at the k-point (¼, ¼, ¼), with Γ too for the band edges. Spin–orbit coupling and zero-point motion are left out. Charged cells have Kumagai and Oba's correction, and vertical levels that of Gake et al., both in our own code, with the film's dielectric constants from perturbation theory in r²SCAN, at Γ in one to three of its cells.", "known_error": "In our tests, mostly on vacancies, H and main-group guests in oxides and nitrides, a site's thermodynamic level in HSE06 moved by 0.05 eV in VASP at the same structures (root mean square), by 0.2 in a cell four times as large, and by 0.2 with 60% more starts, which moved a mean of six sites by 0.1. Most hardly moved, and a few by 1 eV or more. Those starts moved HSE06's vertical levels by 0.4 eV, and formation energies in both HSE06 and r²SCAN by 0.2, apart from two sites in Si₃N₄. Where we compared them, HSE06's gaps of such cells lay from about 1.5 eV under measured ones (SiO₂ and AlN) to about 1 over (Nb₂O₅), so whether a level near an edge is in a real film's gap isn't settled.", "check_against_measurements": "We found no measured level of an identified defect in an amorphous nitride. In HSE06, eleven vertical levels in amorphous oxides were 0.9 eV from measured absorption, photoemission and detrapping energies (root mean square), which misses our bar of 0.6, though an absorption also has the attraction that these leave out. The error in a change was 1.2 eV, against 2.1 for predicting none. HSE06's thermodynamic levels in two silicate glasses failed against redox potentials in melts: under 80% of pairs were in order, and changes were worse than predicting none. A melt compensates each charge and these cells don't, and the errors follow the defect's charge, by about 1 eV for each unit.", "definitions": "A level is the Fermi level at which two relaxed charges are equal in energy, whatever barrier lies between them. A vertical level keeps the atoms of its first charge, and has no attraction between electron and hole. Each method's edges are its own highest filled and lowest empty levels of the same cell with nothing added. They can be tail states, and they and the film's own traps can lie on the miscoordinated atoms that a fast quench leaves. U is the level at which a charge gains an electron less that at which it loses one. It is given only at sites where every carrier is on or beside the defect, so its mean needn't be the difference of the mean levels. A carrier counts as spread if under about half of it lies in a sphere of 15 atoms' volume. So small a cell can't hold a shallow, hydrogen-like state. A state with no unpaired electron is spin-restricted. Each method has its own state of each charge, which is the lowest that it found, except that one with a spread carrier has to be 0.7 eV lower to count, and one with a carrier trapped elsewhere 0.5 eV. Charges that weren't tried can be lower, as the film itself can trap further carriers. A bond is any contact within 0.45 Å of the covalent radii's sum that no third atom bridges at over 80°. Formation energies have the Fermi level at the method's own valence edge, and exchange atoms with orthorhombic S₈ and O₂ molecules. They leave out what the glass itself gained, where undoing the defect shows a gain. An atom's spin or share is that in its Voronoi cell.", "charges_tried": ["+2", "+1", "0", "−1"], "site": "3 of 6", "place_angstrom": [6.55, 7.17, 7.9], "bonds_of_the_O_that_was_there_in_r2scan": "Si at 1.66, Si at 1.67 Å", "the_host_cells_atoms_by_number_of_bonds_in_r2scan": {"N": {"2": 1, "3": 42, "4": 1}, "O": {"2": 22}, "Si": {"4": 44}}, "structure_before_relaxing_made_from_the_r2scan_host": {"lattice_angstrom": [[10.882, 0.043, 0.028], [0.043, 10.531, -0.112], [0.028, -0.112, 10.928]], "positions_angstrom": {"N1": [3.54, 1.75, 7.59], "N2": [4.37, 1.35, 4.31], "N3": [6.91, 5.54, 5.62], "N4": [8.77, 7.48, 9.7], "N5": [7.25, 0.51, 3.97], "N6": [9.35, 7.92, 1.51], "N7": [2.83, 6.59, 3.69], "N8": [6.58, 8.0, 3.61], "N9": [4.87, 3.47, 5.88], "N10": [1.33, 0.74, 10.61], "N11": [2.66, 8.43, 6.0], "N12": [3.5, 10.51, 1.54], "N13": [9.22, 5.3, 0.28], "N14": [0.47, 10.29, 5.78], "N15": [8.69, 10.05, 10.65], "N16": [6.85, 6.48, 1.31], "N17": [10.92, 7.11, 3.71], "N18": [3.89, 5.09, 1.37], "N19": [2.04, 6.16, 10.32], "N20": [1.95, 9.88, 8.11], "N21": [6.34, 1.31, 6.62], "N22": [5.47, 5.63, 9.98], "N23": [1.88, 7.98, 1.6], "N24": [10.77, 5.55, 8.6], "N25": [2.93, 4.0, 3.85], "N26": [4.69, 7.68, 1.34], "N27": [8.09, 1.67, 8.77], "N28": [4.8, 7.43, 5.56], "N29": [6.72, 2.89, 4.08], "N30": [7.58, 9.65, 8.17], "N31": [2.05, 2.85, 5.73], "N32": [10.25, -0.04, 8.55], "N33": [5.35, 5.42, 3.75], "N34": [8.02, 5.11, 8.52], "N35": [9.54, 5.86, 6.01], "N36": [0.86, 2.49, 1.92], "N37": [0.3, 8.65, 10.29], "N38": [3.69, 9.12, 3.49], "N39": [1.55, 3.73, 10.6], "N40": [7.3, 3.44, 10.73], "N41": [10.88, 4.27, 4.09], "N42": [4.73, 9.72, 7.41], "N43": [5.84, 3.13, 8.7], "N44": [8.96, 3.05, 2.29], "O45": [6.29, 0.71, 10.39], "O46": [0.34, 7.77, 7.07], "O47": [1.95, 0.72, 3.89], "O48": [6.03, 8.27, 9.91], "O49": [2.86, 8.91, 10.51], "O50": [10.34, 1.63, 4.09], "O51": [3.95, 7.26, 8.25], "O52": [1.28, 5.48, 6.0], "O53": [9.19, 1.22, 6.46], "O54": [0.64, 2.01, 7.7], "O55": [7.22, 1.41, 1.57], "O56": [8.78, 5.78, 3.1], "O57": [8.95, 8.87, 4.18], "O58": [8.04, 3.49, 6.53], "O59": [10.03, 2.57, 10.71], "O60": [1.28, 5.42, 1.89], "O61": [6.84, 9.31, 5.75], "O62": [6.74, 9.43, 1.44], "O63": [3.84, 0.51, 9.84], "O64": [0.08, 9.72, 2.98], "O65": [2.2, 4.15, 8.12], "Si66": [9.97, 5.73, 4.25], "Si67": [1.35, 4.88, 9.32], "Si68": [1.69, 7.78, 10.83], "Si69": [1.44, 6.79, 2.74], "Si70": [4.1, 8.18, 6.9], "Si71": [7.39, 8.16, 8.93], "Si72": [6.05, 1.45, 4.75], "Si73": [6.26, 7.97, 1.94], "Si74": [8.14, 5.13, 6.73], "Si75": [8.88, 3.58, 0.58], "Si76": [2.27, 5.05, 0.65], "Si77": [10.57, 2.9, 3.01], "Si78": [2.83, 0.15, 0.1], "Si79": [5.19, 6.1, 0.76], "Si80": [2.08, 2.7, 7.38], "Si81": [3.43, 8.73, 1.81], "Si82": [6.05, 4.27, 4.82], "Si83": [6.04, 6.73, 4.68], "Si84": [7.97, 2.02, 7.12], "Si85": [0.76, 10.09, 9.39], "Si86": [3.78, 5.25, 3.12], "Si87": [1.28, 9.05, 6.69], "Si88": [0.08, 6.16, 6.92], "Si89": [3.43, 7.88, 4.6], "Si90": [3.47, 0.17, 8.29], "Si91": [5.33, 7.04, 9.05], "Si92": [7.73, 2.02, 2.98], "Si93": [10.62, 0.82, 7.11], "Si94": [6.78, 2.12, 9.77], "Si95": [1.5, 4.24, 4.89], "Si96": [6.36, 10.09, 7.05], "Si97": [6.67, 4.49, 9.46], "Si98": [7.17, 0.12, 0.64], "Si99": [3.39, 0.25, 3.37], "Si100": [0.43, 0.3, 4.22], "Si101": [3.54, 2.79, 4.89], "Si102": [10.03, 8.44, 3.06], "Si103": [8.55, 6.32, 1.54], "Si104": [0.7, 2.42, 0.31], "Si105": [5.05, 2.54, 7.3], "Si106": [9.27, 5.8, 9.52], "Si107": [8.68, 0.1, 9.11], "Si108": [9.56, 8.53, 10.86], "Si109": [7.42, 9.37, 4.25], "S110": [6.55, 7.17, 7.9]}}, "gap_in_hse06_ev": 4.23, "gap_in_r2scan_ev": 3.28, "levels": [{"charges": "+2/+1", "above_valence_edge_in_hse06_ev": -1.13, "below_conduction_edge_in_hse06_ev": 5.37, "above_valence_edge_in_r2scan_ev": -1.85, "notes_on_hse06": ["Here it lies below the valence edge, so charge +2 is at best metastable.", "Here a carrier lies mainly on the film's atoms beyond the defect's first neighbours at charge +1, in a trap that the film has anyway or that the defect made."]}, {"charges": "+1/0", "above_valence_edge_in_hse06_ev": 0.37, "below_conduction_edge_in_hse06_ev": 3.86, "above_valence_edge_in_r2scan_ev": -0.22, "notes_on_hse06": ["Here a carrier lies mainly on the film's atoms beyond the defect's first neighbours at charge +1, in a trap that the film has anyway or that the defect made."]}, {"charges": "0/−1", "above_valence_edge_in_hse06_ev": 3.48, "below_conduction_edge_in_hse06_ev": 0.76, "above_valence_edge_in_r2scan_ev": 2.7, "notes_on_hse06": ["Here a carrier lies mainly on the film's atoms beyond the defect's first neighbours at charge −1, in a trap that the film has anyway or that the defect made."]}], "vertical_levels": [{"from_charge": "+2", "to_charge": "+1", "above_valence_edge_in_hse06_ev": 2.09, "below_conduction_edge_in_hse06_ev": 2.15}], "states_in_hse06": [{"charge": "+2", "unpaired_electrons": 0, "carriers": "on or beside the defect", "formation_energy_in_r2scan_ev": 6.95, "correction_included_in_hse06_ev": 1.29, "bonds_of_the_added_S": "N at 1.76, Si at 2.21, Si at 2.23 Å", "new_bonds_between_anions": ["N34–S110 at 1.76 Å"], "other_minima": [{"uncorrected_energy_over_this_in_hse06_ev": -0.26, "unpaired_electrons": 2, "carriers": "some trapped elsewhere in the film"}], "unpaired_electrons_tried_in_either_method": [0, 2], "starts": {"HSE06": 2, "r²SCAN": 13}, "largest_force_ev_per_angstrom": 0.028, "relaxed_positions_of_atoms_that_moved_over_0.15_angstrom": {"N3": [6.94, 5.48, 5.47], "N15": [8.49, 9.84, 10.5], "N34": [7.79, 5.43, 8.4], "O55": [7.45, 1.37, 1.53], "Si71": [7.54, 8.46, 9.32], "Si74": [8.19, 5.08, 6.51], "Si91": [5.28, 7.09, 9.2], "S110": [7.0, 6.89, 7.82]}}, {"charge": "+1", "unpaired_electrons": 1, "carriers": "some trapped elsewhere in the film", "lowest_of_the_charges_tried_at_fermi_levels": "below 0.37 eV", "formation_energy_in_r2scan_ev": 5.1, "correction_included_in_hse06_ev": 0.4, "bonds_of_the_added_S": "Si at 2.06, Si at 2.11, Si at 2.57 Å", "atoms_with_most_spin": [{"atom": "N36", "spin": 0.84, "from_the_added_atom_angstrom": 8.8, "bonds": "Si at 1.72, Si at 1.72 Å"}], "unpaired_electrons_tried_in_either_method": [1], "starts": {"HSE06": 2, "r²SCAN": 12}, "largest_force_ev_per_angstrom": 0.017, "relaxed_positions_of_atoms_that_moved_over_0.15_angstrom": {"N3": [6.97, 5.48, 5.45], "S110": [6.67, 7.12, 7.47]}}, {"charge": "0", "unpaired_electrons": 0, "lowest_of_the_charges_tried_at_fermi_levels": "above 0.37 eV and below 3.48 eV", "formation_energy_in_r2scan_ev": 4.88, "bonds_of_the_added_S": "Si at 2.06, Si at 2.11, Si at 2.58 Å", "unpaired_electrons_tried_in_either_method": [0], "starts": {"HSE06": 1, "r²SCAN": 9}, "largest_force_ev_per_angstrom": 0.018, "relaxed_positions_of_atoms_that_moved_over_0.15_angstrom": {"N3": [6.97, 5.48, 5.46], "S110": [6.67, 7.13, 7.48]}}, {"charge": "−1", "unpaired_electrons": 1, "carriers": "some trapped elsewhere in the film", "lowest_of_the_charges_tried_at_fermi_levels": "above 3.48 eV", "formation_energy_in_r2scan_ev": 7.58, "correction_included_in_hse06_ev": 0.15, "bonds_of_the_added_S": "Si at 2.01, Si at 2.19 Å", "atoms_with_most_spin": [{"atom": "Si91", "spin": 0.61, "from_the_added_atom_angstrom": 3.6, "bonds": "O at 1.62, O at 1.63, N at 1.70 Å"}], "other_minima": [{"uncorrected_energy_over_this_in_hse06_ev": 0.14, "unpaired_electrons": 1}, {"uncorrected_energy_over_this_in_hse06_ev": 1.16, "unpaired_electrons": 1}], "unpaired_electrons_tried_in_either_method": [1], "starts": {"HSE06": 3, "r²SCAN": 13}, "largest_force_ev_per_angstrom": 0.04, "relaxed_positions_of_atoms_that_moved_over_0.15_angstrom": {"N22": [5.35, 5.48, 10.06], "N30": [7.5, 9.78, 8.27], "N35": [9.68, 5.56, 5.91], "O48": [6.12, 7.82, 9.21], "O51": [3.86, 7.19, 8.15], "O58": [7.96, 3.6, 6.64], "O61": [6.67, 9.52, 5.68], "Si71": [7.62, 8.1, 8.67], "Si74": [8.12, 5.31, 6.75], "Si91": [5.23, 6.55, 8.74], "S110": [8.16, 7.5, 6.83]}}]}